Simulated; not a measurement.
{"step": "SiH2Br2* → SiHBr2* + H*", "face": "Mo₅Si₃(110)", "about": "Part of a network of reactions for the thermal atomic layer deposition of Mo5Si3 on itself. The slab was cut from the crystal at rev-vdW-DF2's lattice (a = 9.661, c = 4.905 Å), and is 6.8 Å thick, with its lowest 39% of atoms held and Si outermost. In rev-vdW-DF2 it had the lowest surface energy of 18 endings of 3 low-index faces that aren't polar, each in its smallest cell, at chemical potentials midway between those of the film's equilibria with its two neighbouring solids. In rev-vdW-DF2's tests of this slab with Cl, CO and an adatom, a finer k-mesh than the energies' moved an energy of adsorption by up to 0.01 eV (0.7%), a wider cell (where the site was the same) by 0.010 eV (0.5%), and more held layers by 0.11 eV (5.8%), where the percentages are of those energies' mean size.", "method": "Plane-wave PAW DFT in our DFT code. rev-vdW-DF2 made the structures and vibrations, from starts that learned potentials proposed, and r²SCAN+rVV10, optB88-vdW and RPBE are single points on those structures. optB88-vdW is close kin to rev-vdW-DF2, so their agreement shows little, and RPBE has no dispersion, so it binds large fragments too weakly. A star marks what is adsorbed. Each fragment is alone in its cell on a clean face, where a film that grows is crowded and rough. Energies are electronic, with no zero-point energy unless they say so. The slab is Mo30Si24, with its lowest 21 atoms held, in a cell of 1.01 nm² by 22.5 Å, with a dipole correction. Its k-mesh is 2×2 shifted for structures and 3×3 for energies, which are extrapolated from a Gaussian smearing of 0.2 eV. Each energy had a search for lower electronic states. rev-vdW-DF2's also tested for a magnet, and the other methods have spin only where it found one. Wavenumbers are with the slab held still, so by the reduced mass the stretch of a bond to one of its atoms is too low, by up to about half where that atom is much the lighter. Reactants and products are each at their lowest found, and apart, from runs that aren't among those timed here. For a metal complex that any cycle doses, a whole silane, H2, O2, O3 and N2O, that is only among the forms in which it lands from the gas. Free molecules and solids were relaxed in rev-vdW-DF2 too, in cells and meshes of their own, and each method has one cutoff for them and the slab. Atoms count as bonded within 1.22 times the sum of their covalent radii plus 0.1 Å, and hollows of different stacking aren't told apart.", "search": "The learned potential PET-MAD began 36 scans and 80 guesses with the bonds half made, and refined the lowest, which it also tried at 24 other places. Another learned potential climbed from 32 copies of the lowest tops. DFT tried 2 of the lowest paths, and a lower one may exist. Moves between sites and conformers are taken to be faster than the step. One calculator jumped between all these structures, which is the likely cause of any warning on its trajectory's energy.", "known_errors": ["Against 15 barriers of small molecules on Ru, Rh, Ir and NiAl, derived from measurements (three are those of functionals that match molecular beams, one of them RPBE), the mean absolute error was 0.41 eV (46% of the mean size) in rev-vdW-DF2, 0.50 (55%) in r²SCAN+rVV10, 0.35 (39%) in optB88-vdW and 0.16 (18%) in RPBE. On average rev-vdW-DF2 put the 7 from the gas 0.56 eV (77%) too low, the 5 splittings on the surface 0.29 eV (31%) too low and the 3 recombinations 0.28 eV (22%) too high. In rev-vdW-DF2, 29 differences between them of over 0.2 eV (0.87 on average) were 58% off, and 86% had the right sign. So rev-vdW-DF2 missed our pass mark (0.2 eV and 25%, with differences under 50% off and 85% right in sign). RPBE met it. Trends between faces are barely tested. No measured case had a halogen, a precursor or a large ligand, or was on Mo or a silicide.", "A random 162 steps were searched again on PET-MAD alone, about three times as hard and from another seed. In rev-vdW-DF2 its top was over 0.1 eV lower (about 14% of a typical barrier) in 24, and that much higher in 11. Only 10 of the lower ones were converged saddles that lead to the products, and those were at most 0.5 eV lower.", "As a test of the program alone, VASP made r²SCAN+rVV10 single points on the same structures for 1099 steps of smaller fragments without spin. Its barriers differed from our DFT code's by a mean 0.004 eV (0.6% of their mean size), and by at most 0.03."], "outcome": "In DFT a rough band between a minimum of the reactants and one of the products showed no saddle above both, so the top is the highest minimum on it.", "top_above_the_reactants_eV": {"rev-vdW-DF2": 0.0, "r²SCAN+rVV10": 0.0, "optB88-vdW": 0.0, "RPBE": 0.01, "range": "0.01 eV, of values near zero (0.00 eV without RPBE)"}, "top_above_the_free_molecule_eV": {"rev-vdW-DF2": -1.47, "r²SCAN+rVV10": -1.59, "optB88-vdW": -1.38, "RPBE": -0.47, "range": "1.12 eV, 91% of their mean size (0.21 eV without RPBE)", "signs": "agree"}, "reaction_energy_eV": {"rev-vdW-DF2": -0.8, "r²SCAN+rVV10": -0.8, "optB88-vdW": -0.85, "RPBE": -0.8, "range": "0.05 eV, 6% of their mean size (0.05 eV without RPBE)", "signs": "agree"}, "rates": {"about": "By transition-state theory, at kT/h over the highest in free energy of the top and the two sides, with no tunnelling, diffusion or count of equivalent paths. Where two fragments meet, a constant is per site, and is to be multiplied by both coverages. The adsorbate's atoms vibrate harmonically on a rigid slab, with imaginary modes and those under 50 cm⁻¹ raised to that, which understates the entropy of what is loosely bound.", "°C": [200, 300, 400], "forward": {"rev-vdW-DF2_zero_point_change_to_the_top_eV": 0.0, "rev-vdW-DF2_prefactor_over_the_top_at_300_°C_per_s": "1.1e+13", "log10_rate_constant_per_s": {"rev-vdW-DF2": [12.9, 13.0, 13.1], "r²SCAN+rVV10": [13.0, 13.0, 13.1], "optB88-vdW": [12.9, 13.0, 13.1], "RPBE": [12.9, 13.0, 13.0], "range": [0.1, 0.0, 0.1], "range_without_RPBE": [0.1, 0.0, 0.0]}}, "backward": {"rev-vdW-DF2_zero_point_change_to_the_top_eV": -0.02, "rev-vdW-DF2_prefactor_over_the_top_at_300_°C_per_s": "1.7e+13", "log10_rate_constant_per_s": {"rev-vdW-DF2": [4.9, 6.4, 7.5], "r²SCAN+rVV10": [4.9, 6.4, 7.5], "optB88-vdW": [4.3, 5.9, 7.1], "RPBE": [4.8, 6.3, 7.4], "range": [0.6, 0.5, 0.4], "range_without_RPBE": [0.6, 0.5, 0.4]}}, "from_the_gas": {"about": "Of an ideal gas that is trapped at every collision, and then either leaves or takes this step, on 15 sites a nm².", "collisions_per_site_and_s_at_10_Pa": [5900.0, 5300.0, 4900.0], "log10_chance_per_collision": {"rev-vdW-DF2": [0.0, 0.0, 0.0], "r²SCAN+rVV10": [0.0, 0.0, 0.0], "optB88-vdW": [0.0, 0.0, 0.0], "RPBE": [-0.1, -0.2, -0.5], "range": [0.1, 0.2, 0.5], "range_without_RPBE": [0.0, 0.0, 0.0]}}}, "in_rev-vdW-DF2": {"apart": {"SiH2Br2*": "Si to 2 Mo; H to 1 Mo (×2)", "SiHBr2*": "Si to 2 Mo; H to 1 Mo", "H*": "H to 2 Mo"}, "along_the_path": {"before": {"eV_against_the_top_on_the_structures_mesh": 0.0, "parting_Si2–H4_Å": 1.72, "bonded": "Si to 2 Mo; H to 1 Mo (×2)"}, "top": {"eV_against_the_top_on_the_structures_mesh": 0.0, "parting_Si2–H4_Å": 1.72, "bonded": "Si to 2 Mo; H to 1 Mo (×2)"}, "after": {"eV_against_the_top_on_the_structures_mesh": -0.04, "parting_Si2–H4_Å": 2.21, "bonded": "Si to 2 Mo; H to 1 Mo; H to 1 Mo and 1 Si"}}, "at_the_top": {"bonds_to_the_slab_Å": {"Si2–Mo(s)": [2.52, 2.52], "H3–Mo(s)": [1.79], "H4–Mo(s)": [1.79]}, "own_bonds_Å": {"Br1–Si2": 2.26, "Si2–H3": 1.71, "Si2–H4": 1.72, "Si2–Br5": 2.26}, "bader_charge_e": -0.47, "bader_charges_e": {"Br1": -0.64, "Si2": 1.73, "H3": -0.46, "H4": -0.45, "Br5": -0.64}, "work_function_eV": {"clean": 4.92, "with_it": 5.09}, "d_band_centre_of_the_bonded_atoms_when_clean_eV": -0.32, "largest_move_of_a_slab_atom_Å": 0.22, "wavenumbers_cm-1": "24 27 44 83 89 161 166 394 397 464 480 980 1043 1579 1593", "structure_Å": "Br1 0.00 0.00 2.66; Si2 -1.49 0.96 1.27; H3 -2.18 -0.56 0.90; H4 -0.82 2.50 0.89; Br5 -3.00 1.92 2.65; Mo(s) -0.56 2.02 -0.81; Mo(s) -2.44 -0.10 -0.81"}}, "notes": ["Another path has a saddle in rev-vdW-DF2, at +0.55 eV from this top."], "doubts": ["Some of these results are doubtful; see the notes after them."], "notes_on_the_results": {"doubts": ["On PET-MAD the molecule broke as it landed in 15 of 112 tries, so it probably also has a faster way to split than this one."]}, "run_times": ["a search for a fragment's poses with the learned potential PET-MAD (59 atoms): 678 s on 16 vCPUs (Intel Xeon).", "a search for a step's saddles with the learned potential PET-MAD (59 atoms): 2,431 s on 16 vCPUs (Intel Xeon).", "rev-vdW-DF2 search for a saddle and its ends in our DFT code, with the learned potential PET-MAD choosing the steps, 2 runs (59 atoms): 119 to 404 s each on 16 vCPUs (AMD EPYC, Intel Xeon).", "rev-vdW-DF2 relaxation of a slab in our DFT code (54 atoms): 20 s on 16 vCPUs (AMD EPYC).", "rev-vdW-DF2 single point on a slab in our DFT code, with a search for lower electronic states, 3 runs (54 to 59 atoms): 14 to 138 s each on 16 vCPUs (AMD EPYC, Intel Xeon).", "r²SCAN+rVV10 single point on a slab in our DFT code, with a search for lower electronic states, 2 runs (54 to 59 atoms): 70 to 105 s each on 16 vCPUs (AMD EPYC, Intel Xeon).", "optB88-vdW single point on a slab in our DFT code, with a search for lower electronic states, 2 runs (54 to 59 atoms): 19 to 31 s each on 16 vCPUs (AMD EPYC, Intel Xeon).", "RPBE single point on a slab in our DFT code, with a search for lower electronic states, 2 runs (54 to 59 atoms): 16 to 20 s each on 16 vCPUs (AMD EPYC).", "searches for saddles and their ends with a learned potential, and not DFT (59 atoms): 17 s on one shared H100.", "rev-vdW-DF2 force constants of an adsorbate by finite differences in our DFT code (59 atoms): 306 s on 16 vCPUs (Intel Xeon)."]}